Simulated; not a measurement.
{"formula": "RbTl2RuF8", "space_group": "P2/m", "property": "band gap", "method": {"name": "HSE06, without phonons or spin–orbit coupling", "program": "dft", "known_error": "In our one test on a magnet of a 4d or 5d metal HSE06's gap was about 2 eV wider than the measured one, and in 44 magnetic insulators of 3d metals it missed by 0.7 eV on average."}, "notes": ["Whether the gap is direct is judged in the zone of the magnetic cell, which is twice as large as the crystal's primitive cell and folds its bands.", "Spin–orbit coupling, which is left out, may change this gap.", "The remaining notes are on the crystal's structure and ground state.", "The magnetic orders were compared without spin–orbit coupling, which is strong on Ru, and can change which is lowest.", "r²SCAN can choose the wrong magnetic order, or give one to a crystal that really has none."], "structure": {"cell": {"a": 4.713, "b": 8.047, "c": 6.44, "beta": 96.2}, "sites": [["Rb", "1a", 0, 0, 0], ["Tl", "2l", 0.5, 0.2401, 0.5], ["Ru", "1b", 0, 0.5, 0], ["F", "2m", 0.4836, 0, 0.7283], ["F", "2n", 0.352, 0.5, 0.1617], ["F", "4o", 0.1119, 0.3317, 0.8232]], "relaxed_in": "r²SCAN", "starting_structure": "a calculated one from the Alexandria database"}, "values": {"band_gap_eV": 1.15, "gap_type": "direct", "least_direct_gap_eV": 1.15, "band_gap_with_spin_orbit_eV": null}, "ground_state": {"method": "r²SCAN", "program": "dft", "energy_above_hull_meV_per_atom": 89, "band_gap_eV": 0.6, "band_gap_with_spin_orbit_eV": 0.58, "magnetic_order": "antiferromagnetic"}, "notes_on_the_results": {"notes": ["HSE06 with spin–orbit coupling isn't set up here for magnets. The change that the coupling makes in r²SCAN would leave a gap of 1.14 eV, but what it does to this partly filled shell there needn't hold in HSE06."]}, "run_times": {"this_property": ["HSE06 single point with band energies (24 atoms, 20 k-points, bands at 3 k-points, spin-polarised): 90 s on 16 vCPUs (Intel Xeon)."]}}